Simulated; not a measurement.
{"formula": "Mo5SiB2", "space_group": "I4/mcm", "property": "electric field gradients and quadrupole couplings", "method": {"name": "r²SCAN", "program": "dft", "known_error": "In our tests on 74 crystals, 83 quadrupole couplings of various elements lay typically 10% from the measured ones, and within 25% four times in five, though small ones can be far off."}, "notes": ["The gradients are for atoms at rest. Vzz is the tensor's principal value of largest size. A coupling is the size of eQVzz/h, for the isotope's tabulated quadrupole moment Q (Stone, IAEA, INDC(NDS)-0833, 2021). A site's number counts its element's sites in the structure's order."], "caution": "Some of these results are doubtful; see the notes after them.", "structure": {"cell": {"a": 6.021, "c": 11.098}, "sites": [["Mo", "4c", 0, 0, 0], ["Mo", "16l", 0.1653, 0.6653, 0.1389], ["Si", "4a", 0, 0, 0.25], ["B", "8h", 0.3804, 0.8804, 0]], "relaxed_in": "r²SCAN", "starting_structure": "a measured one from the Crystallography Open Database"}, "values": {"sites": {"Mo1": {"Vzz_1e21_V_per_m2": 3.67, "asymmetry": 0.0, "isotope": "95Mo", "quadrupole_coupling_size_MHz": 1.95, "highest_NQR_line_MHz": 0.585}, "Mo2": {"Vzz_1e21_V_per_m2": -4.94, "asymmetry": 0.23, "isotope": "95Mo", "quadrupole_coupling_size_MHz": 2.63, "highest_NQR_line_MHz": 0.781}, "Si": {"Vzz_1e21_V_per_m2": 1.55, "asymmetry": 0.0}, "B": {"Vzz_1e21_V_per_m2": 0.55, "asymmetry": 0.29, "Vzz_axis": "at right angles to c (towards a neighbouring B)", "isotope": "11B", "quadrupole_coupling_size_MHz": 0.542, "highest_NQR_line_MHz": 0.275}}}, "ground_state": {"method": "r²SCAN", "program": "dft", "energy_above_hull_meV_per_atom": 3, "magnetic_order": "none"}, "notes_on_the_results": {"notes": ["By Löwdin's projections, B's p orbital along the axis of Vzz holds 0.80 electrons, and the two across it 0.91 each on average. These counts move charge from anions to cations, so they compare only between sites with like neighbours, and to about 0.03 electron. In our tests an imbalance of under 0.2 electron followed the gradient poorly.", "At Mo1, Mo2 and Si, a coarser mesh of k-points may change the gradient by up to a quarter, or by 0.04 × 10²¹ V/m² where it is small."]}, "run_times": {"this_property": ["r²SCAN single point with electric field gradients (16 atoms, 972 k-points): 6 s on 16 vCPUs (AMD EPYC).", "r²SCAN single point with electric field gradients (16 atoms, 432 k-points): 14 s on 4 vCPUs (AMD EPYC).", "r²SCAN single point (16 atoms, 432 k-points): 19 s on 4 vCPUs (AMD EPYC).", "Together these used 3.8 vCPU-minutes."]}}